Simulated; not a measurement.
{"formula": "NaSrPS4", "space_group": "P2_1/m", "property": "spin–orbit splittings at the band edges", "method": {"name": "r²SCAN with spin–orbit coupling", "program": "dft", "known_error": "In our tests on 11 semiconductors with no atom heavier than tellurium, r²SCAN's split-off energies were typically 5% under the measured ones (in Carrier and Wei, arXiv:cond-mat/0403409), while its gaps are usually too narrow, and its spin splittings have had only one test against measurement (Sakano et al., arXiv:1205.3005)."}, "notes": ["The bands, and so the gap, were made self-consistent with spin–orbit coupling, with no atom moved.", "The crystal has an inversion, which with time reversal keeps every level twofold, so no band's spins are split.", "Coordinates of k are in the reciprocal axes of the conventional cell.", "The remaining notes are on the crystal's structure and ground state.", "The gap in r²SCAN+rVV10 is typically 20 to 30% too narrow, by our tests."], "values": {"r²SCAN_gap_without_the_coupling_eV": 2.78, "r²SCAN_gap_with_the_coupling_eV": 2.78, "valence_top_at": "near k = (0.33, 0, 0.25)", "conduction_bottom_at": "zone-boundary point k = (0.5, 0, 0)", "valence_spin_splitting_meV": 0, "valence_spin_splitting_coefficient_α_eV_Å": 0, "conduction_spin_splitting_meV": 0, "conduction_spin_splitting_coefficient_α_eV_Å": 0}, "structure": {"cell": {"a": 6.536, "b": 6.539, "c": 8.176, "beta": 105.27}, "sites": [["Na", "2e", 0.2399, 0.25, 0.049], ["Sr", "2e", 0.2266, 0.25, 0.5478], ["P", "2e", 0.7882, 0.25, 0.7112], ["S", "2e", 0.5846, 0.25, 0.8599], ["S", "2e", 0.6429, 0.25, 0.4552], ["S", "4f", 0.0138, 0.5022, 0.2385]], "relaxed_in": "r²SCAN+rVV10", "starting_structure": "a calculated one from the Alexandria database"}, "ground_state": {"method": "r²SCAN+rVV10", "program": "dft", "energy_above_hull_meV_per_atom": 11, "magnetic_order": "none"}, "notes_on_the_results": {"notes": ["Without the coupling, neither edge is a threefold level that lies clear of the other bands, so no split-off energy is given.", "The remaining notes are on the crystal's structure and ground state.", "Another structure of this formula, one built by analogy with a form of TlSrPS₄, in space group P2_12_12_1, lies 8 meV per atom below the crystal."]}, "run_times": {"this_property": ["r²SCAN single point, 2 runs (14 atoms): 11 s (30 k-points) and 37 s (120 k-points) on 4 vCPUs (Intel Xeon).", "r²SCAN single point with band energies (14 atoms, 30 k-points, bands at 76 k-points): 11 s on 16 vCPUs (Intel Xeon).", "r²SCAN single point with band energies, 2 runs (14 atoms, 30 k-points): 14 s (bands at 10 k-points) and 29 s (bands at 31 k-points) on 4 vCPUs (Intel Xeon).", "r²SCAN+SOC single point with band energies (14 atoms, 30 k-points, with a search for the band edges over many further k-points): 28 s on 16 vCPUs (Intel Xeon).", "Together these used 16 vCPU-minutes."]}}